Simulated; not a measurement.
{"formula": "CsTl2CdF5", "space_group": "Immm", "property": "refractive index and optical absorption", "method": {"name": "r²SCAN by independent particles, moved to HSE06's gap, without excitons, local fields, phonons or spin–orbit coupling", "program": "dft", "known_error": "In our tests on 54 crystals with direct gaps over 1.2 eV, it missed the refractive index measured below the gap by 3% on average, while Abbe numbers were about a quarter too high, and absorption near the edge was often only half the measured."}, "notes": ["If p, d or f levels of Tl form a band edge, spin–orbit coupling mixes them, which can brighten a weak or forbidden transition, though not one that parity forbids, and can shrink the spread between polarisations.", "The onsets rest on HSE06's gap, which is too narrow in such halides, and leave out excitons, which lower a real edge and so take back part of that error. In our tests on five, that gap lay from 1.5 eV under the measured edge of absorption to 0.3 above it.", "In our tests on five halides of Tl or Pb, HSE06's gap with the coupling was 0.4 to 1.0 eV narrower than the measured one.", "Coordinates of k are in the reciprocal axes of the conventional cell.", "The remaining notes are on the crystal's structure and ground state.", "Without spin–orbit coupling, the gap in r²SCAN of a halide of Tl or Pb is typically about 10% too narrow.", "With spin–orbit coupling a gap in r²SCAN is usually too narrow, so it needn't be nearer the real one than the gap without."], "caution": "Some of these results are doubtful; see the notes after them.", "structure": {"cell": {"a": 4.395, "b": 6.474, "c": 12.999}, "sites": [["Cs", "2a", 0, 0, 0], ["Tl", "4j", 0.5, 0, 0.2827], ["Cd", "2c", 0.5, 0.5, 0], ["F", "2d", 0.5, 0, 0.5], ["F", "8l", 0, 0.2371, 0.375]], "relaxed_in": "r²SCAN", "starting_structure": "a calculated one from the Alexandria database"}, "values": {"refractive_index_at_long_wavelengths": 1.75, "electronic_permittivity": 3.08, "refractive_index_at_589_nm": 1.79, "birefringence_at_long_wavelengths": 0.005, "birefringence_at_589_nm": 0.001, "abbe_number": 29, "onset_of_direct_absorption_at_1_per_μm_eV": 4.92, "onset_above_band_gap_eV": 0.39, "onset_of_direct_absorption_at_10_per_μm_eV": 5.08, "direct_absorption_at_589_nm_per_μm": 0, "efficiency_of_an_ideal_solar_cell_0.5_μm_thick_by_direct_absorption_percent": 0.0}, "ground_state": {"method": "r²SCAN", "program": "dft", "energy_above_hull_meV_per_atom": 40, "magnetic_order": "none"}, "notes_on_the_results": {"notes": ["Every transition is moved up by 0.76 eV, which makes the least direct gap 4.57 eV, as in HSE06. The band gap in HSE06 is 4.53 eV, and without phonons nothing is absorbed between the two.", "The transition across r²SCAN's least direct gap, at the zone-boundary point k = (0.5, 0.5, 0), is forbidden or nearly so: its Kane energy 2|p|²/m is under 0.01 eV. The first transition at that point whose mean Kane energy is 1 eV or more lies 0.39 eV higher.", "Direct absorption that is under 1 per μm, but can still matter in a thick piece, begins at the least direct gap of 4.57 eV.", "Some polarisation reaches 1 per μm at 4.90 eV, and at 5.15 eV all of them do, a spread of 0.25 eV. By axis, it is first reached at 4.92 eV along a, 4.90 eV along b and 5.15 eV along c.", "Up to 12 eV, the mean ε₂, smoothed by 0.1 eV, has peaks of 3.1 at 5.8 eV, 3.1 at 7.3 eV, 2.8 at 8.3 eV and 1.7 at 10.6 eV.", "Spin–orbit coupling, which is left out, narrows the least direct gap by 0.15 eV, and may move the onsets by as much."]}, "run_times": {"this_property": ["HSE06 single point with band energies (9 atoms, 36 k-points, bands at 4 k-points): 14 s on 16 vCPUs (Intel Xeon).", "r²SCAN single point with independent-particle optics (9 atoms, 120 k-points, 60-point k-mesh for the optics, 81 bands, k·p interpolation between the k-points): 43 s on 4 vCPUs (Intel Xeon).", "r²SCAN single point with independent-particle optics (9 atoms, 120 k-points, 1 k-point for the optics, 20 empty bands): 15 s on 4 vCPUs (Intel Xeon).", "Together these used 7.6 vCPU-minutes."]}}